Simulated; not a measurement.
{"formula": "C14H12Cl2N2", "space_group": "P2_1/c", "property": "spin–orbit splittings at the band edges", "method": {"name": "r²SCAN with spin–orbit coupling", "program": "dft", "known_error": "In our tests on 11 semiconductors with no atom heavier than tellurium, r²SCAN's split-off energies were typically 5% under the measured ones (in Carrier and Wei, arXiv:cond-mat/0403409), while its gaps are usually too narrow, and its spin splittings have had only one test against measurement (Sakano et al., arXiv:1205.3005)."}, "notes": ["The bands, and so the gap, were made self-consistent with spin–orbit coupling, with no atom moved.", "The crystal has an inversion, which with time reversal keeps every level twofold, so no band's spins are split.", "Coordinates of k are in the reciprocal axes of the conventional cell.", "The remaining notes are on the crystal's structure and ground state.", "In a crystal of molecules, the gap in r²SCAN+rVV10 was typically 35 to 45% narrower than by G₀W₀ in our tests."], "structure": {"cell": {"a": 7.661, "b": 5.641, "c": 15.488, "beta": 116.29}, "sites": [["C", "4e", 0.115, 0.0836, 0.1765], ["C", "4e", 0.1388, 0.1805, 0.099], ["C", "4e", 0.1874, 0.197, 0.2645], ["C", "4e", 0.2452, 0.1081, 0.615], ["C", "4e", 0.2865, 0.0869, 0.7788], ["C", "4e", 0.3154, -0.0079, 0.7029], ["C", "4e", 0.3664, 0.5366, 0.3739], ["H", "4e", 0.0392, 0.5838, 0.6651], ["H", "4e", 0.1676, 0.1183, 0.3236], ["H", "4e", 0.351, 0.7286, 0.3646], ["H", "4e", 0.2948, 0.0225, 0.9173], ["H", "4e", 0.394, 0.6732, 0.2124], ["H", "4e", 0.5221, 0.4998, 0.4148], ["N", "4e", 0.065, 0.0769, 0.0077], ["Cl", "4e", 0.2896, 0.5155, 0.0243]], "relaxed_in": "r²SCAN+rVV10", "starting_structure": "a measured one from the Crystallography Open Database"}, "values": {"r²SCAN_gap_without_the_coupling_eV": 2.11, "r²SCAN_gap_with_the_coupling_eV": 2.11, "valence_top_at": "near k = (0.5, 0.42, 0)", "conduction_bottom_at": "near k = (0, 0.42, 0)", "valence_spin_splitting_meV": 0, "valence_spin_splitting_coefficient_α_eV_Å": 0, "conduction_spin_splitting_meV": 0, "conduction_spin_splitting_coefficient_α_eV_Å": 0}, "ground_state": {"method": "r²SCAN+rVV10", "program": "dft", "energy_above_hull_meV_per_atom": 314, "magnetic_order": "none"}, "notes_on_the_results": {"notes": ["Without the coupling, neither edge is a threefold level that lies clear of the other bands, so no split-off energy is given.", "The remaining notes are on the crystal's structure and ground state.", "Its volume ends 8% smaller than in the measured structure from which it began. The calculation leaves out thermal and zero-point expansion."]}, "run_times": {"this_property": ["r²SCAN single point, 2 runs (60 atoms): 12 s (18 k-points) and 25 s (80 k-points) on 16 vCPUs (Intel Xeon).", "r²SCAN single point with band energies, 3 runs (60 atoms, 18 k-points): from 17 s (bands at 50 k-points) to 21 s (bands at 46 k-points) on 16 vCPUs (Intel Xeon), summing to 58 s.", "r²SCAN+SOC single point with band energies (60 atoms, 18 k-points, with a search for the band edges over many further k-points): 22 s on 16 vCPUs (Intel Xeon).", "Together these used 31 vCPU-minutes."]}}